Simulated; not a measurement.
{"material": "Hf0.5Zr0.5O2 with Be on 6.25% of the cation sites and compensating vacancies on 3.12% of the O sites, stress-free", "series": ["Hf0.5Zr0.5O2 with 2 X on cation sites and 2 anion vacancies, in a cell of 32 formula units, stress-free: the element X changes", "Hf0.5Zr0.5O2 with n Be on cation sites and n anion vacancies, in a cell of 32 formula units, stress-free: the number n changes", "Fluorite oxides with 2 Be on cation sites and 2 anion vacancies, in a cell of 32 formula units, stress-free: the host changes"], "method": "Plane-wave PAW DFT in our DFT code, with static nuclei, in a neutral periodic cell of 32 formula units, Hf15Zr15Be2O62. Structures were searched with the learned potential PET-MAD, which also proposed the steps, and relaxed on r²SCAN+rVV10's forces at the k-point (¼, ¼, ¼). Values in r²SCAN, PBEsol and LDA are each relaxed again in that functional, on its own lattice, and HSE06's are single points on the r²SCAN+rVV10 structures. Energies, gaps and charges are taken on four k-points that include Γ, after a search for lower electronic states, which also tries spin in the main method, and in the others if the gap is narrow. A gap is between the last filled and the first empty level there, a defect's included. The smooth cutoff is centred at 570 eV, or 510 eV in HSE06. The cell's edges are free and its angles held. The polar phase's long axis is a, its polar and spacer layers alternate along b, and its polar axis is c. Space groups are those of the pure oxides. The starting state was tested for a plateau by relaxing its atoms further, towards 0.001 eV/Å, and then its cell if they moved, and any fall of over 0.5 meV per formula unit was kept. The reversed states and any minimum on a route weren't tested so. The cations are in one fixed quasi-random arrangement. Coordinations are Hoppe's effective ones, with their weighted bond lengths. The dopants' and vacancies' sites aren't searched again in the reversed state, so it can differ in energy. Uniform reversal is a climbing elastic band on which the rows of anions along c are held in step, as is the ions' net shift along a and b. The atoms are otherwise free. A barrier is its top over the starting state. That top wasn't tested for a second unstable direction, so a lower way may lie beside it. The polarisation is half the charge that a reversal moves along c, by Berry phases. Those phases, and the images' and the reversed state's energies, are at (¼, ¼, ¼). The steepest slope is the field along c at which the band's own path would run downhill throughout. Nothing is relaxed in a field, so it only estimates the intrinsic coercive field. Real films switch by nuclei and moving walls, at lower fields. The free path holds no atoms, and its barrier depends on the cell's size. It was searched with PET-MAD, on which its way between the saddles rests. The other methods have only the saddle that is highest in the main one.", "known_errors": ["The checks against measurements give mean differences, for r²SCAN+rVV10 unless another method is named. Our marks were set beforehand. A value's is in brackets, and changes between compositions or stresses have to be within 50% of their size, with 80% going the right way.", "The polarisation by the tetragonal route, against spontaneous ones inferred from Y-doped HfO2 films: 12% off on 3 values (mark 20%). This met our marks.", "That polarisation, against √3 times the remanent one of (111) HfO2 films with Ce, Y or Zr: 2.1 times as large on 5 values (mark 20%); the changes are 46% off; 2 of 2 go the right way. This missed our marks. A remanent value counts only the part of a film that is polar and switches.", "The steepest slope of a uniform reversal's energy against its polarisation, on the route where it's least, against the coercive fields along c of (111) HfO2 films with Ce, Y or Zr: 7.7 times as large on 5 values (mark 50%). This missed our marks. Films switch by nuclei and moving walls.", "Barriers have no measured values. Other dopants weren't checked, nor the effects of vacancies or strain.", "VASP's r²SCAN+rVV10 differs by 4% on 22 barriers (of 74 meV per formula unit on average).", "In undoped crystals, on 24 barriers (of 106 meV per formula unit on average), the differences from the RPA are 5% for r²SCAN+rVV10, 7% for r²SCAN, 5% for PBEsol, 9% for LDA and 12% for HSE06.", "The free path is searched twice, the second time harder, and the lower sound one is kept. ", "Our DFT code warns that the Berry phases' mesh is coarse, but 2×2×4 k-points changed 15 polarisations by 0.3% at most.", "Another quasi-random arrangement of the dopants changed 48 uniform barriers by 11% on average, and 37 meV per formula unit at most."], "doubts": ["Some of these results are doubtful; see the notes after them."], "starting_state": {"r²SCAN+rVV10": {"a_b_c_A": [5.239, 5.037, 5.081], "volume_per_cation_site_A3": 33.52, "by_element": {"Be": {"coordination": 3.4, "bond_A": 1.609, "bader_charge_e": 1.76}, "Hf": {"coordination": 6.5, "bond_A": 2.118, "bader_charge_e": 2.72}, "Zr": {"coordination": 6.5, "bond_A": 2.141, "bader_charge_e": 2.69}, "O": {"coordination": 3.1, "bond_A": 2.077, "bader_charge_e": -1.37}}, "mean_anion_shifts_from_fluorite_A": {"tetragonal_along_a": 0.322, "polar_along_c": 0.196, "antipolar_along_c": 0.226}}, "gap_eV": {"r²SCAN+rVV10": 4.41, "HSE06": 5.57}}, "uniform_reversal": {"by the tetragonal structure": {"motion": "The threefold oxygens go back through their fluorite sites, and the same layers end polar.", "no_band_to_a_reversed_state": "In r²SCAN+rVV10 the reversed state distorted past our own limits for counting it as that phase, or changed its variant. It ended 0.32 Å rms from the pure polar phase, with 6 atoms over 0.7 Å from its sites, and 38% of the way to the tetragonal phase.", "r²SCAN+rVV10": {"tetragonal_minimum": "a distorted one, in which only 44% of the Hf and Zr that could have eight bonds keep them", "anions'_mean_travel_against_the_cations_A": 0.19, "effective_charge_of_an_anion_over_that_travel_e": -2.06, "images": {"charge_switched_uC_per_cm2": [0.0, 5.0, 11.4, 20.2, 26.0, 31.3, 36.3], "largest_force_left_eV_per_A": 0.04}}, "top": {"r²SCAN+rVV10": {"a_b_c_A": [5.216, 5.055, 5.075], "volume_per_cation_site_A3": 33.45, "by_element": {"Be": {"coordination": 3.5, "bond_A": 1.618, "bader_charge_e": 1.76}, "Hf": {"coordination": 6.2, "bond_A": 2.107, "bader_charge_e": 2.72}, "Zr": {"coordination": 6.5, "bond_A": 2.143, "bader_charge_e": 2.69}, "O": {"coordination": 3.0, "bond_A": 2.077, "bader_charge_e": -1.37}}, "mean_anion_shifts_from_fluorite_A": {"tetragonal_along_a": 0.293, "polar_along_c": 0.086, "antipolar_along_c": 0.113}}, "gap_eV": {"r²SCAN+rVV10": 4.35, "HSE06": 5.49}}}, "with the layers changing roles": {"motion": "The spacer layers turn polar as the polar ones turn into spacers. Halfway is the Pbcn structure, or the tetragonal one where the antipolar shift vanishes.", "no_band_to_a_reversed_state": "In r²SCAN+rVV10 the reversed state relaxed to a structure nearer to the tetragonal phase. It ended 0.36 Å rms from the pure tetragonal phase, with 3 atoms over 0.7 Å from its sites, and 15% of the way to the antipolar phase."}, "across the cation planes": {"motion": "The threefold oxygens go on through a plane of cations, by the Pbcm structure. That moves charge the opposite way to the other two routes.", "polarisation_uC_per_cm2": {"r²SCAN+rVV10": 68.5, "r²SCAN": 69.1, "PBEsol": 68.1, "LDA": 68.7}, "steepest_slope_as_a_field_there_and_back_MV_per_cm": {"r²SCAN+rVV10": [20.4, 22.1], "r²SCAN": [21.3, 22.6], "PBEsol": [20.9, 22.1], "LDA": [21.7, 23.3]}, "r²SCAN+rVV10": {"anions'_mean_travel_against_the_cations_A": 0.751, "effective_charge_of_an_anion_over_that_travel_e": -1.97, "images": {"charge_switched_uC_per_cm2": [0.0, 7.2, 13.3, 27.6, 48.6, 73.0, 89.7, 104.1, 116.9, 127.3, 137.1], "largest_force_left_eV_per_A": 0.08}}, "top": {"r²SCAN+rVV10": {"a_b_c_A": [5.264, 4.993, 5.025], "volume_per_cation_site_A3": 33.02, "by_element": {"Be": {"coordination": 2.9, "bond_A": 1.567, "bader_charge_e": 1.76}, "Hf": {"coordination": 6.1, "bond_A": 2.108, "bader_charge_e": 2.71}, "Zr": {"coordination": 6.1, "bond_A": 2.122, "bader_charge_e": 2.67}, "O": {"coordination": 2.9, "bond_A": 2.055, "bader_charge_e": -1.36}}, "mean_anion_shifts_from_fluorite_A": {"tetragonal_along_a": 0.333, "polar_along_c": 0.58, "antipolar_along_c": 0.607}}, "gap_eV": {"r²SCAN+rVV10": 3.86, "HSE06": 4.93}}}}, "r²SCAN+rVV10_structure_at_the_top_across_the_cation_planes": {"cell_A": [[10.529, 0.0, 0.0], [0.0, 9.986, 0.0], [0.0, 0.0, 10.05]], "fractional_positions": {"Be": "0.0886 0.0573 0.9873; 0.1996 0.4224 0.2894", "Hf": "0.0133 0.0087 0.4826; 0.9790 0.2365 0.7262; 0.0140 0.5072 0.4627; 0.9791 0.7117 0.2222; 0.2680 0.2351 0.4734; 0.2605 0.7264 0.4585; 0.4799 0.2457 0.2240; 0.4847 0.2420 0.7120; 0.5105 0.5192 0.9664; 0.5091 0.5153 0.4656; 0.4786 0.7325 0.2167; 0.7359 0.0205 0.7342; 0.7657 0.2401 0.9809; 0.7631 0.2435 0.4724; 0.7573 0.7447 0.9700", "Zr": "0.9777 0.2382 0.2259; 0.0156 0.5139 0.9622; 0.9876 0.7409 0.7077; 0.2367 0.0114 0.2236; 0.2343 0.0243 0.7252; 0.2672 0.2559 0.9872; 0.2329 0.5102 0.7279; 0.2587 0.7423 0.9868; 0.5128 0.0214 0.9685; 0.5193 0.0077 0.4701; 0.4719 0.7515 0.7191; 0.7352 0.0142 0.2158; 0.7262 0.5067 0.2205; 0.7304 0.5128 0.7291; 0.7577 0.7297 0.4745", "O": "0.1235 0.1566 0.1022; 0.1164 0.1415 0.3484; 0.1226 0.1549 0.5982; 0.1196 0.1402 0.8575; 0.0549 0.4249 0.2499; 0.1916 0.4186 0.4551; 0.0468 0.4246 0.7428; 0.1967 0.4335 0.9458; 0.1022 0.6560 0.0860; 0.1129 0.6529 0.3493; 0.1241 0.6360 0.5915; 0.1176 0.6692 0.8421; 0.1750 0.9111 0.4134; 0.0600 0.9247 0.6763; 0.1470 0.9223 0.0259; 0.3729 0.1005 0.1002; 0.3737 0.1008 0.3475; 0.3707 0.0959 0.5953; 0.3709 0.1221 0.8489; 0.2941 0.3226 0.2307; 0.4432 0.3257 0.4763; 0.3014 0.3261 0.6975; 0.4415 0.3340 0.0013; 0.3812 0.6130 0.0856; 0.3777 0.6102 0.3463; 0.3680 0.5991 0.5946; 0.3685 0.6085 0.8436; 0.3024 0.8247 0.2048; 0.4279 0.8332 0.4916; 0.2934 0.8379 0.7297; 0.4263 0.8458 0.9576; 0.6192 0.1549 0.0998; 0.6224 0.1530 0.3466; 0.6229 0.1507 0.5959; 0.6191 0.1620 0.8471; 0.5463 0.4323 0.2322; 0.6869 0.4276 0.4634; 0.5480 0.4274 0.7387; 0.6905 0.4294 0.9690; 0.6232 0.6553 0.0935; 0.6226 0.6557 0.3443; 0.6175 0.6475 0.6004; 0.6178 0.6642 0.8488; 0.5577 0.9183 0.2284; 0.6906 0.9155 0.4729; 0.5558 0.9320 0.7248; 0.6897 0.9326 0.9719; 0.8673 0.1100 0.1016; 0.8724 0.0923 0.3512; 0.8686 0.1002 0.6010; 0.8629 0.1232 0.8475; 0.7977 0.3247 0.2323; 0.9414 0.3226 0.4719; 0.8030 0.3335 0.7006; 0.9395 0.3346 0.9925; 0.8674 0.5984 0.0952; 0.8661 0.5963 0.3457; 0.8709 0.6012 0.5985; 0.8716 0.6133 0.8506; 0.8370 0.8406 0.1734; 0.9317 0.8250 0.4664; 0.8185 0.8393 0.7644"}}, "notes_on_the_results": {"doubts": ["r²SCAN+rVV10 found no saddle near the free path's top, which was only relaxed across PET-MAD's path, and wasn't relaxed in other functionals.", "The free path's top lies at 3.24 eV a cell in PET-MAD and 2.87 in r²SCAN+rVV10, where an atom has moved 1.14 Å from the path. So the search is a poor guide here, and it wasn't tested that this saddle still joins the two states."]}, "run_times": ["tighter r²SCAN+rVV10 relaxations of the phases in our DFT code, 12 runs (94 atoms): 74 to 269 s each on 8 vCPUs (AMD EPYC, Intel Xeon).", "one route's r²SCAN+rVV10 relaxations and elastic bands in our DFT code, with starts and steps from PET-MAD, 3 runs (94 atoms): 616 to 1,385 s each on 8 vCPUs (AMD EPYC).", "a search for paths with PET-MAD, and its r²SCAN+rVV10 saddles in our DFT code, 2 runs (94 atoms): 1,240 to 1,881 s each on 16 vCPUs (AMD EPYC).", "r²SCAN+rVV10 single points in our DFT code, with a search for lower electronic states and Bader charges (94 atoms): 963 s on 16 vCPUs (AMD EPYC).", "the phases, bands and saddle relaxed again in r²SCAN, in our DFT code, with steps from PET-MAD (94 atoms): 1,007 s on 8 vCPUs (AMD EPYC).", "tighter r²SCAN relaxations of the phases in our DFT code (94 atoms): 429 s on 8 vCPUs (Intel Xeon).", "r²SCAN single points in our DFT code, with a search for lower electronic states (94 atoms): 292 s on 16 vCPUs (AMD EPYC).", "the phases, bands and saddle relaxed again in PBEsol, in our DFT code, with steps from PET-MAD (94 atoms): 661 s on 8 vCPUs (AMD EPYC).", "tighter PBEsol relaxations of the phases in our DFT code (94 atoms): 192 s on 8 vCPUs (Intel Xeon).", "PBEsol single points in our DFT code, with a search for lower electronic states (94 atoms): 75 s on 16 vCPUs (AMD EPYC).", "the phases, bands and saddle relaxed again in LDA, in our DFT code, with steps from PET-MAD (94 atoms): 920 s on 8 vCPUs (AMD EPYC).", "tighter LDA relaxations of the phases in our DFT code (94 atoms): 359 s on 8 vCPUs (Intel Xeon).", "LDA single points in our DFT code, with a search for lower electronic states (94 atoms): 77 s on 16 vCPUs (AMD EPYC).", "HSE06 single points in our DFT code, with a search for lower electronic states (94 atoms): 54 s on one H200.", "r²SCAN+rVV10 single points in our DFT code, with a search for lower electronic states and Berry phases (94 atoms): 729 s on 16 vCPUs (AMD EPYC).", "r²SCAN single points in our DFT code, with a search for lower electronic states and Berry phases (94 atoms): 453 s on 16 vCPUs (AMD EPYC).", "PBEsol single points in our DFT code, with a search for lower electronic states and Berry phases (94 atoms): 121 s on 16 vCPUs (AMD EPYC).", "LDA single points in our DFT code, with a search for lower electronic states and Berry phases (94 atoms): 99 s on 16 vCPUs (AMD EPYC).", "r²SCAN+rVV10 single points in our DFT code, with a search for lower electronic states, 2 runs (94 atoms): 134 to 167 s each on 16 vCPUs (AMD EPYC)."]}